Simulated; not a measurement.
{"formula": "Ca3MgO4", "space_group": "Cmmm", "property": "point defect", "of": {"defect": "Tb on Ca's site", "site": ["Ca", "4f", 0.25, 0.25, 0.5]}, "method": {"name": "r²SCAN supercell at one k-point, searched from several starting structures in PBEsol, corrected for its size, and set against HSE06's band edges, with the 4f electrons of Tb held in the core, as many as Tb³⁺ has", "program": "VASP 6.6.1, with our DFT code for the band edges and the permittivity, and pydefect 0.10.1 for the correction", "known_error": "This sort of defect wasn't checked systematically, but donors' levels deeper than 0.1 eV were 0.4 eV from measured ones on average, and anion vacancies' 0.6 eV; any level at which the 4f shell of Tb gains or loses an electron is missing, and so is any charge that needs one; formation energies were 0.5 eV off for Schottky and Frenkel pairs, nearly all in halides, and a like calculation of neutral oxygen vacancies was 0.8 eV off."}, "notes": ["Charges from +1 to −1 were calculated, in a supercell of 72 atoms whose images lie 9.9 Å apart. There, at one mean-value k-point, away from Γ, VASP relaxed twelve defect structures with PBEsol, and then, with r²SCAN, the best at each charge that the defect held. A relaxation stops, often at its first step in the second functional, once it is predicted to gain under 4 meV more in the first or 8 meV in the second, and that gain is counted. One that runs out of steps may have up to 50 meV left. The size correction (after Kumagai and Oba) uses a static permittivity of 16.3 to 19.0 by axis. Of two sites it is on the one that is lowest at a charge of +1, by 0.26 eV in PBEsol. Its other charges were started only there, and on another site its levels may differ.", "The remaining notes are on the crystal's structure and ground state.", "The gap in r²SCAN is typically 20 to 30% too narrow, by our tests."], "caution": "Some of these results are doubtful; see the notes after them.", "structure": {"cell": {"a": 6.602, "b": 9.329, "c": 3.302}, "sites": [["Ca", "2a", 0, 0, 0], ["Ca", "4f", 0.25, 0.25, 0.5], ["Mg", "2b", 0.5, 0, 0], ["O", "4h", 0.2641, 0, 0.5], ["O", "4i", 0, 0.2577, 0]], "relaxed_in": "r²SCAN", "starting_structure": "a calculated one from the Alexandria database"}, "values": {"host_band_gap_eV": 5.61, "stable_charges": [1, 0], "further_charges_may_be_stable": true, "transition_levels": [{"charges": "+1/0", "above_valence_band_eV": null, "below_conduction_band_eV": null}], "formation_energy_with_fermi_level_at_valence_band_top_eV": {"+1": -4.24, "0": null, "-1": 6.62}, "formation_energy_with_fermi_level_in_mid_gap_eV": -1.43, "growth_for_these_energies": {"favours_the_defect": "most", "chemical_potentials_from_elements_at_0_K_eV": {"Tb": -0.76, "Ca": -0.49}, "in_equilibrium_with": ["the phases into which the crystal would decompose, in its place", "elemental Mg", "solid CaO from the Materials Project", "solid MgO from the Materials Project", "solid Tb₂O₃ from the Materials Project"]}, "unpaired_electrons_outside_4f_shells": {"+1": 0, "0": 1}}, "ground_state": {"method": "r²SCAN", "program": "our DFT code", "energy_above_hull_meV_per_atom": 85, "magnetic_order": "none"}, "notes_on_the_results": {"notes": ["Aligned by the mean electrostatic potential, HSE06's valence-band top lies 0.76 eV below r²SCAN's, and its conduction-band bottom 0.38 eV above r²SCAN's, whose gap is 4.47 eV with the supercell's settings. Unless it is said below, a deep level stays put while those edges move, so its depth changes by that edge's shift.", "It isn't known whether the defect can turn negative.", "At a charge of +1, it has 6 O at 2.28 Å, where Ca had 6 O at 2.34 Å. At a charge of 0 the defect has the localised electron. 41% of its orbital is on one Tb, with 6% on one Ca nearby. The Tb's 6 bonds to O, of 2.28 Å, lengthen by 0.05 Å.", "The competing phases have Tb only as trivalent, so a real phase with another valence could raise the defect's least cost. These energies put the crystal 85 meV per atom above its competing phases of other formulas, so it is taken as level with them, which narrows the chemical potentials' range or fixes them.", "The following capture's numbers are only for information, and aren't settled, since the energy of one of its two charges isn't. At a charge of 0 the defect can capture a hole from the valence-band top, which frees 5.18 eV. The atoms then move, by 1.3 amu^½ Å in mass-weighted distance, and give 0.83 eV to phonons, so the emission peaks at 4.35 eV. Of that relaxation, 0.43 eV is the correction for the cell's size, mostly for the ions' polarisation beyond it. The motion and its forces are only those within the cell. By the forces that set off that motion, the phonons' mean energy is 58 meV, and so the Huang–Rhys factor is 14. That makes the band 0.52 eV wide at half its height in the cold, and 0.58 eV at 300 K. The two states' parabolas cross 5.7 eV up, which is the classical barrier to capture without light. Any error in HSE06's gap passes into these energies.", "The 4f electrons of Tb are held in the core, so any band edge, level or trapping that they would bring is left out. At a charge of −1 the extra electrons spread widely from each of the search's usual starting structures that settled in PBEsol, whose conduction band lies too low. So four distorted starting structures were relaxed again at a k-point where that band lies 0.42 eV higher. The lowest structure that kept those electrons localised was relaxed in r²SCAN at the usual k-point, and kept them there too.", "At a charge of 0 the electron is loosely trapped. In our tests such ones came out up to 1.1 eV deeper than in HSE06, so that charge's energy and levels aren't settled.", "These numbers aren't settled, and are only for information. With the Fermi level at the valence-band top, the formation energy came out at 0.94 eV at a charge of 0. A localised carrier's energy is from an orbital of the distorted cell without it, and moves with its band edge from r²SCAN to HSE06. Counted from the valence-band top, the runs put the level (+1/0) at 5.18 eV.", "O₂ is taken as no richer than at 1000 K and 1 bar, and all else is at 0 K. With the Fermi level less than 4.24 eV above the valence-band top its energy is below zero, so it would form until it had pushed the Fermi level back. No growth is in equilibrium with so unstable a crystal. Its own atoms' chemical potentials are on average 0.08 eV higher than those that are used, and one element's may be many times that, which would shift the formation energies, but not the levels.", "Only the nearest neighbours are listed, so longer bonds may be left out. HSE06 often makes so wide a gap too narrow, by a few tenths of an eV or, in the widest, by over 2 eV, so levels may lie further from one edge or both than is given, and one just inside the true gap may be missed. The edges' error also passes into the formation energies of charged states, and of those with a shallow or localised carrier."]}, "run_times": {"this_property": ["Our DFT code, r²SCAN single point (8 atoms, 96 k-points): 4 s on 4 vCPUs (AMD EPYC).", "Our DFT code, HSE06 single point with band energies (8 atoms, 54 k-points, bands at 1 k-point): 13 s on 16 vCPUs (AMD EPYC).", "Our DFT code, r²SCAN single point with band energies (8 atoms, 225 k-points, bands at 4 k-points): 6 s on 4 vCPUs (AMD EPYC).", "Our DFT code, r²SCAN DFPT Γ-point phonons, permittivity and Born charges with their ground state (8 atoms, 96 k-points, further k-points of its own for the field's response): 14 s on 16 vCPUs (AMD EPYC).", "pydefect, finite-size charge corrections, 17 runs: 2 to 5 s each on 4 vCPUs (AMD EPYC), summing to 43 s.", "Its runs, timed or not, include those on the perfect crystal, and any on an element, but not those behind its hull of competing phases."]}}